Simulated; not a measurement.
{"material": "amorphous Hf₇₀Al₃₀ oxide", "nominal_atomic_percent": {"Al": 10.53, "Hf": 24.56, "O": 64.91}, "how_its_cells_were_made": "The learned potential PET-MAD-S 1.6 cooled 6 melts of about 98 atoms (starting temperature 4000 to 4400 K) at 87 to 98 K/ps, with its pressure corrected to DFT's, to 45% of their starting temperature, and then to 300 K in a few ps. VASP, in r²SCAN+rVV10 without spin, then relaxed each glass's atoms and volume at 0 K. Springs kept the hot anions from pairing. So fast a quench leaves more disorder than a real glass has, and the composition may really crystallise or unmix.", "cell": "Number 3 of 6. One cell's values scatter about the glass's.", "atoms_in_the_cell": {"Al": 10, "Hf": 24, "O": 63}, "structure": {"method": "A learned potential's quench, last relaxed in r²SCAN+rVV10 by our DFT code.", "cubic_cell_side_angstrom": 10.415, "positions_angstrom": {"Al": [[5.41, 6.41, 10.03], [0.74, 9.77, 0.28], [7.61, 3.07, 6.79], [2.97, 5.24, 4.85], [0.88, 3.01, 4.69], [4.59, 0.99, 7.36], [1.09, 6.31, 2.68], [6.28, 8.54, 7.58], [0.0, 8.84, 2.97], [2.78, 9.92, 2.96]], "Hf": [[9.6, 1.9, 1.58], [8.66, 0.18, 7.13], [6.21, 5.59, 5.51], [4.34, 9.31, 9.95], [6.42, 1.22, 9.81], [0.91, 4.18, 10.18], [5.98, 3.9, 2.06], [1.65, 1.79, 7.97], [4.71, 6.86, 2.62], [4.35, 3.95, 7.97], [3.13, 7.05, 7.32], [1.36, 9.95, 5.86], [6.81, 1.59, 4.28], [8.5, 6.76, 2.46], [5.17, 9.22, 4.85], [8.86, 4.12, 3.8], [0.17, 5.26, 7.22], [1.98, 7.22, 10.33], [8.91, 7.44, 9.25], [8.6, 7.81, 5.55], [8.02, 4.21, 9.39], [7.49, 9.49, 1.73], [2.63, 1.58, 0.71], [3.58, 1.94, 4.63]], "O": [[8.05, 9.07, 8.37], [0.32, 8.41, 9.65], [4.66, 8.38, 6.64], [3.34, 10.32, 4.84], [2.47, 3.66, 4.25], [2.92, 8.33, 8.9], [8.61, 8.73, 3.35], [7.6, 4.95, 2.26], [7.76, 1.87, 8.28], [8.07, 6.11, 4.46], [3.45, 2.72, 6.65], [4.25, 5.48, 6.15], [1.93, 8.21, 6.34], [10.17, 10.29, 1.69], [1.74, 5.53, 1.01], [1.09, 2.78, 1.26], [2.72, 3.06, 9.56], [8.7, 4.25, 7.49], [10.16, 2.52, 3.46], [5.15, 2.23, 8.48], [10.34, 7.23, 3.86], [1.86, 5.63, 6.19], [6.48, 10.27, 3.4], [3.98, 7.53, 0.66], [8.68, 7.99, 0.79], [5.19, 2.48, 3.43], [7.22, 6.01, 9.73], [6.1, 9.76, 0.43], [4.12, 8.81, 3.06], [8.18, 1.64, 5.79], [6.54, 3.17, 0.15], [2.72, 6.3, 3.47], [1.64, 6.0, 8.72], [10.02, 5.23, 2.5], [0.16, 0.54, 7.49], [5.59, 10.23, 8.29], [4.41, 0.98, 0.06], [9.4, 3.26, 0.1], [7.2, 3.73, 5.05], [9.73, 5.53, 9.49], [1.16, 0.87, 9.84], [6.57, 7.55, 2.05], [1.23, 9.7, 3.81], [5.1, 5.37, 1.08], [2.92, 1.28, 2.73], [4.26, 5.72, 8.86], [7.02, 6.99, 6.75], [0.68, 3.53, 8.16], [5.62, 7.34, 4.47], [2.45, 9.83, 0.99], [10.22, 4.23, 5.36], [0.95, 7.86, 1.7], [7.12, 9.38, 6.0], [5.17, 5.06, 3.65], [9.61, 7.04, 7.17], [1.47, 1.67, 5.6], [6.23, 4.18, 7.3], [8.04, 0.83, 0.7], [5.33, 1.11, 5.7], [2.96, 0.33, 7.53], [9.73, 9.48, 5.74], [5.63, 7.91, 9.13], [7.84, 2.5, 2.75]]}}, "density": {"method": "The volume that VASP's r²SCAN+rVV10 gave after the learned potential's quench.", "known_error": "It was 4% from the measured density (root mean square) in 45 oxide glasses and dense films.", "g_per_cm3": 8.17}, "thermal_conductivity": {"method": "Calculated by the harmonic theory of Allen and Feldman, in r²SCAN+rVV10 without spin, by our plane-wave PAW DFT code. That relaxed the cell's atoms again at its volume, to 0.003 eV/Å, and found its force constants by perturbation theory, at 500 eV and Γ. They were interpolated to 4×4×4 wavevectors, with the long-ranged forces of the Born charges. A mode's diffusivity sums its couplings to the others by the heat flux, and we gave that sum's delta function a Gaussian's standard deviation of 1.3 meV, which is four spacings of the lower half of the modes. The modes have Bose–Einstein statistics, and the structure is frozen at every temperature. Anharmonicity, the long free paths of sound waves, any electrons' heat and a film's interfaces are left out.", "known_error": "It usually reads low, and it failed its check on films. For about 55 bulk oxide glasses at room temperature, it gave a median 0.8 of the measured value, and 0.65 to 1.1 for eight in ten. About a quarter of those were measured as diffusivities, which we multiplied by our own heat capacities. For 19 oxide and nitride films the median was 0.8 too, but that range was 0.5 to 1.6, and it predicted the changes between one laboratory's films no better than assuming none. In–Zn and In–Ga–Zn oxides read 0.45 to 0.75, and no oxide of Hf or Zr could be checked. Other temperatures are nearly unchecked, and the cold values can be much lower still, as Si₃N₄'s was at 100 K.", "at_300_k_w_per_m_k": 0.885, "along_x_y_and_z_at_300_k_w_per_m_k": [0.921, 0.916, 0.818], "by_temperature_w_per_m_k": {"100 K": 0.4, "150 K": 0.574, "200 K": 0.71, "250 K": 0.811, "300 K": 0.885, "400 K": 0.98, "500 K": 1.03, "600 K": 1.07}}, "dielectric_response": {"method": "Perturbation theory in r²SCAN+rVV10 by our DFT code, on a shifted 2×2×2 mesh, with the ions' part from the harmonic modes at Γ. One soft mode can dominate that part in a cell.", "known_error": "These weren't themselves checked against measurements. In 356 oxide cells both constants were a median 2% above those of a method in VASP, whose static constant erred by about 25% against measured oxides. That one was 1.6 to 1.8 times too high for five of nine films with much La or Zr, and only 0.4 to 0.6 of the four highest measured constants, those of Nb₂O₅, SrTa₂O₆, LaLuO₃ and a bismuth borate.", "electronic_dielectric_constant": 4.08, "static_dielectric_constant": 18.1, "mean_born_charges_e": {"Al": 2.99, "Hf": 4.93, "O": -2.35}}, "run_times": ["r²SCAN+rVV10 relaxation, perturbation theory with a field and Allen–Feldman sums in our DFT code (97 atoms): 665 s on 16 vCPUs (AMD EPYC)."]}